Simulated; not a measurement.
{"formula": "Yb2O2Te", "space_group": "P-3m1", "property": "band gap", "method": {"name": "HSE06, without phonons or spin–orbit coupling", "program": "dft", "known_error": "In our tests HSE06 left no gap in two magnets that are measured to have one of about 1 eV or more."}, "notes": ["The calculation keeps the crystal's symmetry, so it could miss a gap that needs orbitals or charges to order, or atoms to pair.", "The remaining notes are on the crystal's structure and ground state.", "r²SCAN binds trivalent Yb too weakly, by about 0.6 eV for each Yb atom beyond its usual error, and divalent YbCl₂ by 0.4, in our tests against measurement. It also puts Yb's filled 4f levels too high, which narrows the gap of a compound of divalent Yb or closes it.", "r²SCAN can give a metal moments that are too large, or that the real one lacks, and can choose the wrong order."], "caution": "The crystal's structure or ground state is in some doubt; see the notes after the results.", "values": {"band_gap_eV": 0.0, "sizes_of_the_largest_moments_within_atomic_spheres_μB": {"Yb": 0.85}}, "structure": {"cell": {"a": 3.768, "c": 7.589}, "sites": [["Yb", "2d", "1/3", "2/3", 0.3195], ["O", "2d", "1/3", "2/3", 0.6178], ["Te", "1a", 0, 0, 0]], "relaxed_in": "r²SCAN", "starting_structure": "a calculated one from the Alexandria database"}, "ground_state": {"method": "r²SCAN", "program": "dft", "energy_above_hull_meV_per_atom": 18, "band_gap_eV": 0.0, "band_gap_with_spin_orbit_eV": 0.0, "magnetic_order": "ferromagnetic", "kind_of_order_is_decided_in_this_method": false}, "notes_on_the_results": {"notes": ["Neither spin has a gap at the Fermi level in HSE06.", "The remaining notes are on the crystal's structure and ground state.", "Another structure of this formula, one built by analogy with a form of Er₂O₂Te, in space group I4/mmm, lies 6 meV per atom below the crystal.", "The magnetic order is undecided, since the lowest states are too close to rank with confidence.", "With an open 4f shell on Yb, the crystal may really have a gap: in our tests r²SCAN left none in NaYbS₂, to which HSE06 gave 2.2 eV.", "Spin–orbit coupling takes the ground state's density of states at the Fermi level from 1.81 to 2.81 per eV per atom. So large a change may come from a sharp peak, and is then unreliable."]}, "run_times": {"this_property": ["HSE06 single point with band energies (5 atoms, 196 k-points, bands at 9 k-points, spin-polarised): 3.6 min on 16 vCPUs (Intel Xeon)."]}}